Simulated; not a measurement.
{"formula": "CsRb3Cr2O8", "space_group": "P-3m1", "property": "electric field gradients and quadrupole couplings", "method": {"name": "r²SCAN", "program": "dft", "known_error": "In our tests on 74 crystals, 83 quadrupole couplings of various elements lay typically 10% from the measured ones, and within 25% four times in five, though small ones can be far off."}, "notes": ["The gradients are for atoms at rest. Vzz is the tensor's principal value of largest size. A coupling is the size of eQVzz/h, for the isotope's tabulated quadrupole moment Q (Stone, IAEA, INDC(NDS)-0833, 2021). A site's number counts its element's sites in the structure's order.", "The remaining notes are on the crystal's structure and ground state.", "In a chromate or an alkali metal's vanadate, the gap in r²SCAN can be too wide, as four were by 15 to 23% in our tests."], "structure": {"cell": {"a": 6.09, "c": 9.133}, "sites": [["Cs", "1a", 0, 0, 0], ["Rb", "1b", 0, 0, 0.5], ["Rb", "2d", "1/3", "2/3", 0.227], ["Cr", "2d", "1/3", "2/3", 0.6972], ["O", "2d", "1/3", "2/3", 0.5192], ["O", "6i", 0.1862, 0.8138, 0.7579]], "relaxed_in": "r²SCAN", "starting_structure": "a calculated one from the Alexandria database"}, "values": {"sites": {"Cs": {"Vzz_1e21_V_per_m2": -19.8, "asymmetry": 0.0, "isotope": "133Cs", "quadrupole_coupling_size_MHz": 1.64, "highest_NQR_line_MHz": 0.351}, "Rb1": {"Vzz_1e21_V_per_m2": -4.55, "asymmetry": 0.0, "Vzz_axis": "along c", "isotope": "87Rb", "quadrupole_coupling_size_MHz": 14.7, "highest_NQR_line_MHz": 7.34}, "Rb2": {"Vzz_1e21_V_per_m2": 3.28, "asymmetry": 0.0, "Vzz_axis": "along c (towards a neighbouring O)", "isotope": "87Rb", "quadrupole_coupling_size_MHz": 10.6, "highest_NQR_line_MHz": 5.29}, "Cr": {"Vzz_1e21_V_per_m2": -0.5, "asymmetry": 0.0, "isotope": "53Cr", "quadrupole_coupling_size_MHz": 1.8, "highest_NQR_line_MHz": 0.899}, "O1": {"Vzz_1e21_V_per_m2": 2.72, "asymmetry": 0.0, "isotope": "17O", "quadrupole_coupling_size_MHz": 1.69, "highest_NQR_line_MHz": 0.506}, "O2": {"Vzz_1e21_V_per_m2": 3.07, "asymmetry": 0.33, "isotope": "17O", "quadrupole_coupling_size_MHz": 1.9, "highest_NQR_line_MHz": 0.558}}}, "ground_state": {"method": "r²SCAN", "program": "dft", "energy_above_hull_meV_per_atom": 54, "magnetic_order": "none"}, "run_times": {"this_property": ["r²SCAN single point with electric field gradients (14 atoms, 144 k-points): 21 s on 4 vCPUs (Intel Xeon)."]}}